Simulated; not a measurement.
{"material": "amorphous Si₅₆N₂₅C₁₉ at 2.555 g/cm³", "family": "covalent amorphous films", "design": {"base": "Si", "second": "C", "second_percent": 19, "third": "N", "third_percent": 25, "fourth": null, "fourth_percent": 0, "packing": 95}, "nominal_atomic_percent": {"C": 19.0, "N": 25.0, "Si": 56.0}, "method": "One cell of this glass, which learned potentials quenched from the melt and DFT then relaxed. One cell's values scatter about the glass's. Springs hindered gas molecules from forming while it was hot, and where there is Si they also hinder any O from bonding to C or H. The density is an input. So fast a quench leaves far more dangling bonds than a real film has, and the composition may really crystallise or unmix. VASP then calculated the cells in r²SCAN+rVV10 at one k-point, without spin. A cell counts as relaxed if no force is over 0.15 eV/Å. A learned potential proposes how the ions follow a strain or a field, and directions in which it slides are pinned. That can leave one cell's modulus a fifth too high. The moduli are Voigt's averages, an upper bound. Neighbours are counted within 0.4 Å of the sum of their covalent radii but not across four-membered rings, and their means are over the atoms other than hydrogen. The mean bond length averages each kind of bond's median, and leaves out bonds to hydrogen. The formation energy is from the elements' crystals and molecules, whose runs had their own cutoff and k-meshes, with no correction. The electrons' responses are plain r²SCAN's. The spectrum is of independent electrons on a finer mesh, with the empty bands raised by HSE06's shift. The index is at 633 nm, from ε∞ in a finite field, with that spectrum's dispersion. A defect's absorption can pull a cell's index below √ε∞.", "check_against_measurements": {"summary": "Against measurements on deposited films, at their measured densities, this method's mean error, and its root-mean-square error in a change, were: Young's modulus 15% high and 31% (9 cases, and 4 with no value); index 31% high and 76% (10 cases, and 7 with no value); dielectric constant κ 4% low and 23% (13 cases, and 1 with no value). Over amorphous materials of all sorts, they were 1% high and 2% for 50 bond lengths, and 1% high and 13% for 53 coordination numbers. The index did no better than predicting no change. No formation energy or thermal conductivity was compared.", "properties": {"Young's modulus": {"bar": "missed, with an error in a change of 31%, against a bar of 22% and 143% for predicting no change", "least_change_taken_as_resolved": "37%"}, "dielectric constant κ": {"bar": "missed, with an error in a change of 23%, against a bar of 15% and 40% for predicting no change", "least_change_taken_as_resolved": "27%"}, "mean bond length": {"bar": "missed, with an error in a change of 2.7% among films, against a bar of 2% and 22% for predicting no change", "least_change_taken_as_resolved": "4%"}, "mean coordination number": {"bar": "missed, with an error in a change of 13% (15% among films), against a bar of 10% and 69% for predicting no change", "least_change_taken_as_resolved": "17%"}}, "failed": {"refractive index": "an error in a change of 76%, against a bar of 3.5% and 18% for predicting no change"}}, "atoms_in_the_cell": {"C": 19, "N": 24, "Si": 55}, "density_g_per_cm3": 2.555, "youngs_modulus_gpa": 184.053, "mean_coordination": 3.612, "mean_bond_length_angstrom": 1.95, "formation_energy_ev_per_atom": -0.246, "pressure_gpa": -8.69, "static_dielectric_constant": 12.607, "refractive_index": 2.985, "bulk_modulus_gpa": 91.043, "shear_modulus_gpa": 79.124, "electronic_dielectric_constant": 8.232, "hse06_gap_between_levels_at_gamma_ev": 1.132, "failures": [], "structure_from_the_learned_potential": {"cubic_cell_side_angstrom": 11.108, "positions_angstrom": {"C": [[7.562, 9.446, 2.448], [3.436, 2.691, 9.819], [9.292, 0.634, 1.175], [4.714, 5.357, 6.713], [5.893, 7.046, 4.777], [9.477, 0.096, 4.254], [1.922, 3.532, 6.887], [9.828, 8.039, 3.991], [7.41, 9.571, 8.509], [8.678, 4.801, 2.917], [3.239, 5.973, 3.87], [0.527, 9.3, 5.66], [6.401, 7.825, 0.05], [6.08, 6.721, 3.152], [10.496, 3.914, 5.277], [0.841, 6.564, 5.708], [10.791, 5.336, 8.254], [4.476, 5.201, 0.861], [0.497, 6.712, 0.073]], "N": [[7.212, 4.534, 4.949], [1.413, 7.996, 2.909], [2.183, 1.208, 1.112], [2.352, 5.115, 9.471], [6.927, 10.603, 11.012], [8.589, 1.315, 9.505], [0.598, 10.494, 2.642], [1.451, 7.903, 8.546], [5.885, 3.664, 8.66], [3.497, 7.795, 1.396], [7.709, 5.566, 7.456], [8.925, 7.048, 1.503], [2.075, 3.242, 3.465], [9.13, 9.062, 10.911], [1.527, 9.362, 0.194], [7.677, 9.386, 5.495], [0.019, 2.164, 2.762], [9.422, 7.803, 7.081], [3.351, 8.147, 6.218], [0.203, 5.702, 2.778], [8.779, 6.802, 9.779], [1.64, 3.971, 0.85], [5.806, 0.694, 8.756], [4.407, 2.188, 6.877]], "Si": [[9.118, 4.118, 1.197], [1.524, 2.593, 1.959], [1.734, 7.896, 1.154], [10.491, 7.782, 5.693], [8.562, 9.394, 6.996], [1.927, 10.617, 1.46], [9.814, 7.483, 0.1], [9.034, 2.236, 7.955], [0.435, 4.819, 6.483], [1.601, 9.484, 9.505], [10.49, 10.853, 6.024], [8.319, 10.219, 0.881], [7.251, 7.706, 1.836], [5.748, 6.064, 10.756], [7.578, 4.048, 8.438], [7.808, 8.394, 9.954], [1.444, 1.626, 6.086], [6.56, 5.637, 6.054], [8.83, 3.801, 4.547], [10.435, 0.586, 2.697], [4.964, 5.167, 8.571], [4.944, 2.206, 8.527], [0.561, 2.828, 4.33], [10.706, 3.464, 9.058], [3.735, 3.703, 6.234], [0.413, 9.106, 3.708], [5.422, 10.023, 8.545], [8.618, 9.5, 4.019], [4.022, 9.501, 1.631], [3.601, 1.297, 0.003], [7.319, 0.175, 9.453], [5.128, 3.878, 2.135], [3.055, 4.344, 10.93], [3.523, 4.051, 3.894], [8.102, 1.524, 4.176], [7.984, 1.928, 1.78], [3.825, 0.88, 5.792], [5.583, 1.734, 1.536], [9.184, 6.377, 8.038], [5.815, 9.963, 3.119], [9.685, 6.405, 2.947], [0.302, 5.076, 1.137], [1.036, 6.329, 9.316], [1.953, 3.449, 8.774], [4.125, 6.716, 5.432], [4.348, 9.632, 6.483], [7.962, 5.192, 10.476], [5.477, 9.519, 10.906], [1.426, 6.466, 3.803], [6.068, 8.887, 5.133], [9.572, 1.855, 10.839], [4.252, 6.503, 2.293], [5.627, 1.042, 3.875], [6.866, 4.968, 3.269], [1.668, 8.055, 6.662]]}}, "structure_relaxed_by_dft": {"cubic_cell_side_angstrom": 11.108, "positions_angstrom": {"C": [[7.565, 9.441, 2.459], [3.449, 2.726, 9.808], [9.278, 0.647, 1.204], [4.698, 5.363, 6.726], [5.896, 7.026, 4.775], [9.481, 0.107, 4.285], [1.93, 3.544, 6.859], [9.834, 8.027, 3.991], [7.412, 9.585, 8.523], [8.689, 4.79, 2.922], [3.246, 5.975, 3.864], [0.526, 9.304, 5.663], [6.4, 7.827, 0.049], [6.075, 6.717, 3.133], [10.493, 3.91, 5.289], [0.861, 6.573, 5.724], [10.79, 5.339, 8.269], [4.492, 5.184, 0.863], [0.5, 6.721, 0.076]], "N": [[7.207, 4.517, 4.946], [1.413, 7.998, 2.905], [2.139, 1.205, 1.083], [2.372, 5.137, 9.471], [6.928, 10.595, 11.022], [8.585, 1.333, 9.514], [0.587, 10.502, 2.658], [1.453, 7.924, 8.541], [5.89, 3.679, 8.654], [3.485, 7.774, 1.366], [7.671, 5.59, 7.471], [8.923, 7.034, 1.514], [2.085, 3.256, 3.444], [9.14, 9.059, 10.936], [1.489, 9.376, 0.207], [7.69, 9.388, 5.503], [0.019, 2.181, 2.761], [9.426, 7.801, 7.091], [3.358, 8.155, 6.216], [0.219, 5.707, 2.786], [8.775, 6.799, 9.789], [1.643, 3.974, 0.831], [5.809, 0.708, 8.759], [4.42, 2.192, 6.875]], "Si": [[9.146, 4.13, 1.183], [1.531, 2.594, 1.941], [1.722, 7.896, 1.146], [10.494, 7.775, 5.698], [8.562, 9.398, 7.019], [1.898, 10.622, 1.46], [9.809, 7.475, 0.11], [9.017, 2.189, 7.913], [0.438, 4.829, 6.463], [1.513, 9.518, 9.504], [10.502, 10.865, 6.045], [8.321, 10.222, 0.9], [7.255, 7.701, 1.834], [5.761, 6.06, 10.778], [7.595, 4.041, 8.436], [7.807, 8.409, 9.977], [1.431, 1.628, 6.06], [6.559, 5.624, 6.045], [8.831, 3.799, 4.551], [10.427, 0.602, 2.716], [5.013, 5.204, 8.562], [4.941, 2.224, 8.538], [0.571, 2.849, 4.318], [10.733, 3.459, 8.939], [3.744, 3.708, 6.226], [0.414, 9.106, 3.718], [5.422, 10.029, 8.564], [8.631, 9.496, 4.024], [4.013, 9.479, 1.629], [3.503, 1.135, 10.953], [7.319, 0.181, 9.467], [5.166, 3.85, 2.142], [3.078, 4.333, 10.923], [3.532, 4.059, 3.883], [8.093, 1.52, 4.214], [7.929, 1.917, 1.829], [3.85, 0.873, 5.808], [5.531, 1.707, 1.483], [9.176, 6.378, 8.048], [5.8, 9.934, 3.137], [9.691, 6.403, 2.958], [0.317, 5.09, 1.144], [1.046, 6.347, 9.319], [1.994, 3.474, 8.752], [4.118, 6.716, 5.429], [4.374, 9.608, 6.496], [7.953, 5.173, 10.484], [5.472, 9.524, 10.933], [1.439, 6.477, 3.818], [6.089, 8.858, 5.144], [9.549, 1.864, 10.866], [4.253, 6.497, 2.286], [5.66, 1.028, 3.844], [6.873, 4.972, 3.26], [1.669, 8.074, 6.67]]}}, "run_times": ["melt and quenches on learned NEPs in LAMMPS, and an anneal on PET-MAD-S 1.6, 6 runs (98 to 102 atoms): 4,463 to 6,214 s each on 4 vCPUs (AMD EPYC).", "r²SCAN+rVV10 relaxation in VASP, 6 runs (98 to 102 atoms): 349 to 923 s each on 16 vCPUs (AMD EPYC, Intel Xeon).", "r²SCAN response to a field in VASP, 4 runs (98 to 102 atoms): 1,440 to 2,476 s each on 16 vCPUs (AMD EPYC, Intel Xeon).", "r²SCAN+rVV10 force constants in VASP, 4 runs (98 to 102 atoms): 389 to 1,242 s each on 16 vCPUs (AMD EPYC, Intel Xeon).", "r²SCAN+rVV10 elastic constants in VASP, 6 runs (98 to 102 atoms): 606 to 2,170 s each on 16 vCPUs (AMD EPYC, Intel Xeon).", "HSE06 levels in VASP, 4 runs (98 to 102 atoms): 83 to 123 s each on 16 vCPUs (AMD EPYC, Intel Xeon).", "r²SCAN optical spectrum in VASP, 4 runs (98 to 102 atoms): 357 to 694 s each on 16 vCPUs (AMD EPYC, Intel Xeon).", "r²SCAN response to a field in VASP (again, by damped steps, as the Born charges had missed their sum rule) (98 atoms): 3,071 s on 16 vCPUs (AMD EPYC)."]}